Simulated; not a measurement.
{"formula": "AlPO4", "space_group": "P6_222", "property": "piezoelectric response", "method": {"name": "r²SCAN, from the Berry phases and stresses of strained cells, the Born charges and the vibrations at Γ, at 0 K", "program": "dft", "known_error": "In our tests of r²SCAN on three crystals like wurtzite, d₃₃ was 2 to 20% from the measured one, and a soft crystal's coefficients, or those whose electrons' and atoms' parts largely cancel, can be much further off."}, "notes": ["The remaining notes are on the crystal's structure and ground state.", "A real form can lie above another if it is made at high pressure or temperature. DFT can also misrank two forms, as r²SCAN puts rutile above anatase, and hcp Co above bcc.", "The gap in r²SCAN is typically 20 to 30% too narrow, by our tests."], "caution": "The crystal's structure or ground state is in some doubt; see the notes after the results.", "structure": {"cell": {"a": 5.122, "c": 11.27}, "sites": [["Al", "3c", 0.5, 0, 0], ["P", "3d", 0.5, 0, 0.5], ["O", "12k", 0.1939, 0.4203, 0.2441]], "relaxed_in": "r²SCAN", "starting_structure": "a measured one from the Crystallography Open Database"}, "values": {"largest_longitudinal_e_C_per_m2": null, "largest_longitudinal_d_pC_per_N": null, "largest_shear_d_pC_per_N": null, "size_of_hydrostatic_d_pC_per_N": null, "largest_longitudinal_g_mV_m_per_N": null, "largest_thickness_coupling_k2_percent": null, "largest_shear_thickness_coupling_k2_percent": null, "largest_clamped_film_e31f_C_per_m2": null, "largest_harvesting_figure_GPa": null, "e_C_per_m2": null, "d_pC_per_N": null}, "ground_state": {"method": "r²SCAN", "program": "dft", "energy_above_hull_meV_per_atom": 14, "magnetic_order": "none"}, "notes_on_the_results": {"notes": ["No reliable coefficients were found. A vibration at Γ is imaginary, at 75i cm⁻¹, so in r²SCAN the crystal would distort, unless zero-point motion or heat holds it. The response to a strain is given only at a minimum. That vibration's kinetic energy is 90% O. Moving the atoms along the vibration at 75i cm⁻¹ would lower the space group to P3_221.", "The remaining notes are on the crystal's structure and ground state.", "Its volume ends 5% larger than in the measured structure from which it began, which is beyond the usual error.", "The crystal lies 14 meV per atom above another structure of this formula, a measured one (COD 9010367) in space group P3_121."]}, "run_times": {"this_property": ["r²SCAN DFPT Γ-point phonons, permittivity and Born charges with their ground state (18 atoms, 50 k-points, 50-point k-mesh for the density and further k-points of its own for the field's response): 21 s on 16 vCPUs (AMD EPYC)."]}}